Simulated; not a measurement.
{"formula": "Ti2GeO6", "space_group": "Ibam", "property": "spin–orbit splittings at the band edges", "method": {"name": "r²SCAN with spin–orbit coupling", "program": "dft", "known_error": "In our tests on 11 semiconductors with no atom heavier than tellurium, r²SCAN's split-off energies were typically 5% under the measured ones (in Carrier and Wei, arXiv:cond-mat/0403409), while its gaps are usually too narrow, and its spin splittings have had only one test against measurement (Sakano et al., arXiv:1205.3005)."}, "notes": ["The bands, and so the gap, were made self-consistent with spin–orbit coupling, with no atom moved.", "The crystal has an inversion, which with time reversal keeps every level twofold, so no band's spins are split.", "Coordinates of k are in the reciprocal axes of the conventional cell.", "The remaining notes are on the crystal's structure and ground state.", "In a wide-gap oxide of Ti, V, Nb, Ta, Mo or W, the gap in r²SCAN is typically 0 to 15% below the measured edge of absorption, by our tests."], "values": {"r²SCAN_gap_without_the_coupling_eV": 4.43, "r²SCAN_gap_with_the_coupling_eV": 4.43, "valence_top_at": "near k = (0.27, 1, 0)", "conduction_bottom_at": "zone-boundary point k = (0, 1, 0)", "valence_spin_splitting_meV": 0, "valence_spin_splitting_coefficient_α_eV_Å": 0, "conduction_spin_splitting_meV": 0, "conduction_spin_splitting_coefficient_α_eV_Å": 0}, "structure": {"cell": {"a": 5.346, "b": 11.778, "c": 9.852}, "sites": [["Ti", "8j", 0.2305, 0.335, 0], ["Ge", "4a", 0, 0, 0.25], ["O", "8j", 0.0996, 0.7023, 0], ["O", "16k", 0.1903, 0.0852, 0.3502]], "relaxed_in": "r²SCAN", "starting_structure": "a calculated one from the Alexandria database"}, "ground_state": {"method": "r²SCAN", "program": "dft", "energy_above_hull_meV_per_atom": 119, "magnetic_order": "none"}, "notes_on_the_results": {"notes": ["Without the coupling, neither edge is a threefold level that lies clear of the other bands, so no split-off energy is given.", "The remaining notes are on the crystal's structure and ground state.", "The crystal's relaxation began in space group C2/c with 18 atoms in the primitive cell, and ended within 0.03 Å of the higher symmetry of space group Ibam."]}, "run_times": {"this_property": ["r²SCAN+SOC single point with band energies (18 atoms, 36 k-points, with a search for the band edges): 4.3 min on 16 vCPUs (AMD EPYC)."]}}